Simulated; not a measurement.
{"formula": "TiS2", "space_group": "Fd-3m", "property": "phonon spectrum", "method": {"name": "harmonic phonons by finite displacements in r²SCAN", "program": "Our DFT code for the forces and phonopy 4.13 for the interpolation, with our own scripts for the force constants and sums", "known_error": "In our tests of r²SCAN, 11 of 136 crystals with a measured structure had an imaginary mode, and in 7 crystals whose lowest mode was at 20i to 73i cm⁻¹, VASP's lay within 9 cm⁻¹ of it."}, "notes": ["The force constants are from frozen waves at 3 distinct wavevectors, on a superlattice that is at least 13 Å across.", "The electrons are smeared by 0.15 eV, which weakens any anomaly that comes from the Fermi surface.", "The zone's boundary is listed only where a wave doubles the cell.", "In a metal an imaginary mode can depend on the functional: in our test on a compound without moments, one of about 70i cm⁻¹ in r²SCAN was a real 75 in PBEsol.", "The k-points can move a metal's low modes far: in our tests a denser mesh raised one by half in one metal, and made a large imaginary one real in another.", "The dispersion's lines are in the reciprocal axes of the conventional cell, and run from Γ up to the wave that doubles the primitive cell. A point with * is interpolated, which is least sure for the lowest branches, and can make a real mode imaginary.", "A negative frequency is an imaginary one.", "The remaining notes are on the crystal's structure and ground state.", "A real form can lie above another if it is made at high pressure or temperature. DFT can also misrank two forms, as r²SCAN puts rutile above anatase, and hcp Co above bcc."], "caution": "Some of these results are doubtful; see the notes after them.", "values": {"has_imaginary_modes": true, "most_imaginary_frequency_cm-1": -60, "most_imaginary_at": "Γ", "highest_frequency_cm-1": 394, "optical_frequencies_at_gamma_cm-1": [-60, -60, -60, 90, 90, 90, 114, 114, 182, 182, 182, 197, 197, 197, 232, 232, 232, 250, 250, 263, 275, 275, 275, 283, 283, 333, 333, 333, 341, 372, 372, 372, 382], "frequencies_at_zone_boundary_cm-1": {"L": [45, 45, 73, 73, 87, 112, 112, 119, 119, 129, 184, 196, 196, 196, 233, 236, 236, 236, 237, 237, 257, 257, 274, 274, 280, 309, 309, 318, 323, 325, 325, 341, 341, 347, 364, 386], "X": [65, 65, 102, 102, 111, 111, 117, 117, 133, 133, 184, 184, 225, 225, 228, 228, 237, 237, 242, 242, 264, 264, 265, 265, 311, 311, 316, 316, 319, 319, 331, 331, 350, 350, 356, 356]}, "dispersion_cm-1": {"(ζ, 0, 0)": {"ζ = 0": [-60, -60, -60, 0, 0, 0, 90, 90, 90, 114, 114, 182, 182, 182, 197, 197, 197, 232, 232, 232, 250, 250, 263, 275, 275, 275, 283, 283, 333, 333, 333, 341, 372, 372, 372, 382], "ζ = 1/2*": [52, 52, 80, 80, 90, 98, 107, 109, 109, 130, 187, 187, 192, 204, 207, 207, 217, 235, 238, 238, 241, 252, 254, 275, 278, 284, 284, 295, 326, 326, 328, 336, 366, 369, 369, 390], "ζ = 1": [65, 65, 102, 102, 111, 111, 117, 117, 133, 133, 184, 184, 225, 225, 228, 228, 237, 237, 242, 242, 264, 264, 265, 265, 311, 311, 316, 316, 319, 319, 331, 331, 350, 350, 356, 356]}, "(ζ, ζ, 0)": {"ζ = 0": [-60, -60, -60, 0, 0, 0, 90, 90, 90, 114, 114, 182, 182, 182, 197, 197, 197, 232, 232, 232, 250, 250, 263, 275, 275, 275, 283, 283, 333, 333, 333, 341, 372, 372, 372, 382], "ζ = 1/2*": [43, 84, 86, 93, 100, 101, 103, 125, 131, 149, 190, 200, 200, 200, 211, 217, 230, 236, 236, 240, 254, 257, 273, 273, 273, 293, 304, 309, 322, 324, 327, 339, 341, 357, 380, 381], "ζ = 1": [65, 65, 102, 102, 111, 111, 117, 117, 133, 133, 184, 184, 225, 225, 228, 228, 237, 237, 242, 242, 264, 264, 265, 265, 311, 311, 316, 316, 319, 319, 331, 331, 350, 350, 356, 356]}, "(ζ, ζ, ζ)": {"ζ = 0": [-60, -60, -60, 0, 0, 0, 90, 90, 90, 114, 114, 182, 182, 182, 197, 197, 197, 232, 232, 232, 250, 250, 263, 275, 275, 275, 283, 283, 333, 333, 333, 341, 372, 372, 372, 382], "ζ = 1/4*": [16, 16, 50, 50, 89, 90, 104, 104, 119, 119, 182, 183, 194, 194, 206, 206, 212, 233, 237, 237, 244, 252, 252, 278, 278, 285, 286, 286, 327, 329, 329, 338, 363, 363, 376, 393], "ζ = 1/2": [45, 45, 73, 73, 87, 112, 112, 119, 119, 129, 184, 196, 196, 196, 233, 236, 236, 236, 237, 237, 257, 257, 274, 274, 280, 309, 309, 318, 323, 325, 325, 341, 341, 347, 364, 386]}}, "density_of_states": {"bin_width_cm-1": 20, "percent_of_modes": [0, 1, 2, 3, 7, 9, 5, 1, 0, 8, 5, 12, 7, 8, 4, 6, 10, 5, 5, 2], "percent_imaginary": 0.2}, "mean_frequency_cm-1": null, "zero_point_energy_meV_per_atom": null, "vibrational_entropy_J_per_K_mol_atoms": null, "isochoric_heat_capacity_J_per_K_mol_atoms": null}, "structure": {"origin_choice": 2, "cell": {"a": 9.813}, "sites": [["Ti", "16c", 0, 0, 0], ["S", "32e", 0.2473, 0.2473, 0.2473]], "relaxed_in": "r²SCAN", "starting_structure": "a calculated one from the Materials Project"}, "ground_state": {"method": "r²SCAN", "program": "our DFT code", "energy_above_hull_meV_per_atom": 17, "magnetic_order": "none"}, "notes_on_the_results": {"notes": ["The imaginary modes weren't calculated again with more k-points, although too few can make one where the bands are steep.", "There are imaginary modes at 1 of the 3 wavevectors that were calculated. The lowest calculated mode is 60i cm⁻¹ at Γ. It has 66% of its kinetic energy on Ti and 34% on S. Ti moves furthest. So the crystal, as calculated, would distort at 0 K, unless zero-point motion prevents it. Heat can make such a structure stable, which harmonic phonons can't show.", "The sums over the modes don't count as values, since they need every mode to be real. With every imaginary mode, which is 0.2% of all, taken as a real one of the same size, the sums over the zone give a mean frequency of 227 cm⁻¹, a zero-point energy of 42.2 meV per atom, and at 298 K an entropy of 27.1 and a heat capacity of 22.3 J/(K·mol of atoms).", "It's calculated as a metal, without LO–TO splitting, so if the real crystal has a gap, the top of each band of modes may be too low.", "The remaining notes are on the crystal's structure and ground state.", "The crystal lies 17 meV per atom above another structure of this formula, one from the Materials Project in space group P-3m1.", "The ground state's bands, in r²SCAN, touch or overlap only slightly, and that functional can close a real gap."]}, "run_times": {"this_property": ["Our DFT code, r²SCAN single point (12 atoms, 8×8×8 k-mesh): 9 s on 4 vCPUs (AMD EPYC).", "Our DFT code, r²SCAN single point, 12 runs: from 32 s (12 atoms, 8×8×8 k-mesh) to 80 s (24 atoms, 256 k-points) on 16 vCPUs (AMD EPYC), summing to 12 min.", "phonopy, phonon spectrum and thermal properties from given force constants (12 atoms): 2 s on 4 vCPUs (AMD EPYC).", "phonopy, phonon density of states from given force constants (12 atoms): 1 s on 4 vCPUs (AMD EPYC).", "phonopy, phonon dispersion from given force constants (12 atoms): 1 s on 4 vCPUs (AMD EPYC).", "Together these used 3.1 vCPU-hours."]}}